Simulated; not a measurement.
{"material": "Fm-3m Au(111) on I4/mcm Ta₅Si₃(110)", "family": "joints between two conductors", "design": {"substrate": "Ta5Si3", "film": "Au", "fit": 1}, "method": "One abrupt interface between two stoichiometric slabs in vacuum, at 0 K, with the film strained to the substrate. Indices are on the axes of each space group's standard setting. Each crystal was relaxed beforehand in r²SCAN+rVV10 in VASP. The learned potential PET-MAD ranked its faces and endings, and with D3 chose the arrangement, and but for magnetic metals and some other magnets set the film's thinning and inner displacements and each slab's far face, which DFT holds as they are. r²SCAN+rVV10 in our DFT code (PAW, 480 eV, dipole correction) relaxed up to 6 Å on each side of the interface, and the same atoms of each slab alone, for up to three pairs of endings. The values are those of the pair with the highest work of separation less the cost of its two cuts, which is the potential's less what the bare slabs gain in DFT.", "check_against_measurements": {"summary": "The works were compared with published values for 30 pairs. The 6 pairs of solid elements, whose values rest on estimated surface energies, were 0.27 J/m² off (root mean square), but the 24 of a metal on a carbide, nitride or boride, mostly measured as liquid drops and then raised by 28% (the median by which the solid metals' calculated surface energies exceed their liquids' measured surface tensions), were 1.3 J/m² too high on average, and their differences hardly beat predicting none (1.15 against 1.26 J/m²). The work functions of 41 faces, nearly all of elements, were 0.31 eV off, and 0.11 eV too low on average. Works between other compounds, and the distance, are unchecked. About a fifth of the library was added after this comparison: most of its magnets, ordered alloys and semimetals, every crystal of over 24 atoms, and those with Pr, Nd or a noble gas.", "properties": {"work of separation": {"bar": "missed, with an error in a change of 1.18 J/m², against a bar of 0.45 and 1.44 for predicting no change", "least_change_taken_as_resolved": "1.45 J/m²"}, "contact potential": {"bar": "missed, with an error in a change of 0.41 eV, against a bar of 0.30 and 0.82 for predicting no change", "least_change_taken_as_resolved": "0.45 eV"}}}, "warnings": ["Nothing tests how far the two crystals would react in time, or whether this interface could be grown. Other faces, endings or oxygen contents can give very different values."], "substrate": {"formula": "Ta5Si3", "space_group": "I4/mcm", "lattice_lengths_A": [9.935, 9.935, 5.081], "face": "(110)", "cells_in_the_ending": 1, "outer_planes_before_relaxing": "Ta₂, Ta₂Si at 1.0 Å, Si₂ at 2.1 Å", "on_the_relaxed_bare_face": "each element's outermost atom lies at a depth of 0.0 Å for Ta and 0.6 Å for Si", "bare_work_function_eV": 4.24}, "film": {"formula": "Au", "space_group": "Fm-3m", "lattice_lengths_A": [4.112, 4.112, 4.112], "face": "(111)", "cells_in_the_ending": 1, "outer_planes_before_relaxing": "Au, Au at 2.4 Å", "note": "The lattice lengths are the unstrained crystal's, and the bare levels the strained film's.", "bare_work_function_eV": 5.29}, "fit": "5 cells of Au(111) on 1 of Ta₅Si₃(110), with [1-21] along [001], in 35.7 Å² and 57 atoms; the film is strained by +0.9% and −3.4% in the plane and +1.7% along its normal", "values": {"work_of_separation_J_per_m2": 3.56, "shortest_distance_across_A": 2.47, "contact_potential_eV": 1.05}, "standard_errors": {"work_of_separation_J_per_m2": 0.08, "contact_potential_eV": 0.08, "shortest_distance_across_A": 0.08}, "definitions": {"work_of_separation_J_per_m2": "The energy to part the interface into two relaxed slabs, with the film still strained.", "shortest_distance_across_A": "The shortest distance between an atom of the substrate and one of the film.", "contact_potential_eV": "The film's work function less the substrate's, on the bare faces that join.", "standard_errors": "Rough allowances for tied endings, a field in a slab, charge in r²SCAN's bands or a semimetal's gap on the k-mesh. They aren't statistical, and leave out the method's own error."}, "search": ["the learned potential PET-MAD, with D3's dispersion, relaxed 30 placings of 3 pairs of endings, and has a work of separation of 3.64 J/m² for this one", "Ta₅Si₃ ends, before relaxing and in one cell of its face, in Ta₂, Ta₂Si at 1.0 Å, Si₂ at 2.1 Å"], "other_endings": ["in the same DFT with Ta₅Si₃ ending in Ta₂Si, Ta₂ at 1.1 Å, Ta₂Si₂ at 2.5 Å, which ranks 0.15 J/m² behind: contact potential +1.20 eV and work of separation 3.40 J/m², with a bare work function of 4.09 eV for Ta₅Si₃ and Au–Si nearest across (its joined cell's furthest atom, of Au, moved 0.89 Å)", "in the same DFT with Ta₅Si₃ ending in Si₂, Ta₂Si at 1.1 Å, Ta₂ at 2.1 Å, which ranks 0.89 J/m² behind: contact potential +0.34 eV and work of separation 2.65 J/m², with a bare work function of 4.95 eV for Ta₅Si₃ and Au–Si nearest across (its joined cell's furthest atom, of Au, moved 0.79 Å)", "another pair of endings ties with the first, in this ranking or in the potential's alone, so its values could have come first"], "bonding": "shortest distance across 2.47 Å (Au–Si, the film's atom first); contacts within 1.17 times their covalent radii and 0.7 Å of both atoms' shortest: Au–Si 2.8 per nm² at 2.47 Å, Au–Ta 28.0 per nm² at 2.71–3.42 Å", "structure": {"cell_A": [[5.081, 0.0, 0.0], [2.54, 7.025, 0.0], [0.0, 0.0, 38.4]], "symbols": "Ta Ta Si Si Ta Ta Si Ta Ta Si Si Ta Ta Si Ta Ta Ta Ta Si Si Ta Ta Si Ta Ta Si Si Ta Ta Si Ta Ta Au Au Au Au Au Au Au Au Au Au Au Au Au Au Au Au Au Au Au Au Au Au Au Au Au", "substrate_atoms": 32, "positions_from_the_learned_potential_A": [[6.35, 3.51, 7.17], [3.81, 3.51, 7.17], [5.08, 5.8, 7.04], [5.08, 1.23, 7.04], [2.54, 6.0, 8.37], [2.54, 1.03, 8.37], [2.53, 3.52, 9.39], [5.08, 2.09, 9.58], [5.08, 4.94, 9.58], [3.81, 0.0, 10.5], [3.81, 7.02, 10.5], [2.54, 4.96, 11.56], [2.54, 2.06, 11.56], [5.08, 3.51, 11.72], [5.08, 1.02, 12.61], [5.08, 6.01, 12.61], [3.81, 3.51, 14.05], [6.35, 3.51, 14.05], [2.54, 5.84, 14.05], [2.54, 1.19, 14.05], [5.08, 5.99, 15.45], [5.08, 1.04, 15.45], [5.08, 3.52, 16.37], [2.55, 2.08, 16.56], [2.55, 4.93, 16.56], [3.8, 7.02, 17.47], [6.34, 7.02, 17.47], [5.07, 5.0, 18.56], [5.08, 2.02, 18.55], [2.26, 3.51, 18.79], [2.51, 0.87, 19.51], [2.5, 6.16, 19.51], [3.08, 4.89, 31.36], [6.48, 4.89, 28.89], [7.33, 6.3, 26.47], [3.11, 4.88, 23.97], [6.44, 4.84, 21.62], [5.62, 6.3, 31.36], [3.94, 6.3, 28.89], [2.25, 0.68, 26.47], [5.68, 6.3, 24.09], [4.12, 6.25, 21.67], [3.08, 2.08, 31.36], [1.4, 2.08, 28.89], [2.25, 3.49, 26.47], [3.12, 2.12, 23.98], [1.36, 2.14, 21.63], [0.54, 0.68, 31.36], [3.94, 0.68, 28.89], [4.79, 2.09, 26.47], [0.6, 0.68, 24.09], [4.11, 0.73, 21.69], [5.62, 3.49, 31.36], [3.94, 3.49, 28.89], [4.79, 4.9, 26.47], [5.61, 3.5, 24.02], [3.85, 3.48, 20.67]], "relaxed_positions_A": [[6.35, 3.51, 7.17], [3.81, 3.51, 7.17], [5.08, 5.8, 7.04], [5.08, 1.23, 7.04], [2.54, 6.0, 8.37], [2.54, 1.03, 8.37], [2.53, 3.52, 9.39], [5.08, 2.09, 9.58], [5.08, 4.94, 9.58], [3.81, 0.0, 10.5], [3.81, 7.02, 10.5], [2.54, 4.96, 11.56], [2.54, 2.06, 11.56], [5.08, 3.51, 11.72], [5.08, 1.02, 12.61], [5.08, 6.01, 12.61], [3.81, 3.51, 14.05], [6.35, 3.51, 14.05], [2.54, 5.84, 14.05], [2.54, 1.19, 14.05], [5.09, 6.0, 15.47], [5.08, 1.03, 15.47], [5.08, 3.51, 16.39], [2.56, 2.07, 16.57], [2.54, 4.95, 16.57], [3.8, 7.02, 17.5], [6.34, 7.03, 17.51], [5.06, 4.99, 18.59], [5.06, 2.03, 18.58], [2.26, 3.51, 18.75], [2.5, 0.88, 19.56], [2.51, 6.15, 19.56], [3.09, 4.9, 31.38], [6.48, 4.9, 28.9], [7.33, 6.31, 26.49], [3.12, 4.89, 24.04], [6.51, 4.84, 21.73], [5.63, 6.31, 31.38], [3.94, 6.31, 28.9], [2.25, 0.69, 26.49], [5.68, 6.33, 24.14], [4.15, 6.2, 21.72], [3.09, 2.09, 31.38], [1.4, 2.09, 28.9], [2.25, 3.5, 26.49], [3.12, 2.14, 24.03], [1.35, 2.11, 21.71], [0.55, 0.69, 31.38], [3.94, 0.69, 28.9], [4.79, 2.1, 26.49], [0.61, 0.69, 24.14], [4.09, 0.72, 21.76], [5.63, 3.5, 31.38], [3.94, 3.5, 28.9], [4.79, 4.91, 26.49], [5.62, 3.51, 24.1], [3.79, 3.47, 20.69]], "largest_force_eV_per_A": 0.025}, "run_times": ["structure search with the learned potential PET-MAD and D3 (57 atoms): 93 s on 16 vCPUs (Intel Xeon).", "r²SCAN+rVV10 relaxation of a slab in our DFT code, 7 runs (25 to 57 atoms): 36 to 121 s each on 16 vCPUs (AMD EPYC).", "r²SCAN+rVV10 single point of a slab in our DFT code, 7 runs (25 to 57 atoms): 31 to 186 s each on 16 vCPUs (AMD EPYC)."]}